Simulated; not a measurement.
{"formula": "CuCoTeO6", "space_group": "Pc", "property": "orbital make-up of the electronic states", "method": {"name": "r²SCAN+U (U = 3 eV on Cu and 2.3 eV on Co), with Löwdin's projections of the states", "program": "our DFT code", "known_error": "In our tests on eleven compounds of Cr to Ni, VASP's U, which acts on other orbitals than our DFT code's, gave the d states 1 to 9 points more of the valence edge, in one made the lowest empty state another band's, and moved the d states' centre up by up to 0.4 eV and the anion's p down by up to 0.6 in the five where those were compared, while another choice of orbitals often changes a share by 10 to 60% of itself."}, "notes": ["Our DFT code projects the states on free atoms' orbitals, made orthogonal by Löwdin's method, and our own script averages over energy, so counts and shares are approximate.", "A shell's centre is the mean energy of the middle 80% of its filled states, over all its element's atoms, and its marks are the means around their 10% and 90% points. Its count includes its share of the bonds, so a formally empty shell has one too.", "What a shell has below the lowest energy that is counted, as in the 2s bands of N, O and F, is left out, so its count can be short.", "Energies are from the valence-band top, and states are counted down to −12 eV, or −17 for Te 5s. A shell may have gaps between its marks, so its centre is a mean and needn't be a level. Weight in a distant band can pull a mark far out, and the centre too.", "The U lowers the filled states of the shell that it acts on and raises the empty ones, so these figures depend on its size.", "The shares of the highest filled and the lowest empty state are means over any states that are degenerate with them. Those within 0.3 eV can differ, since a flatter band nearby can outweigh that state.", "The rest of the states lies in shells that aren't named, such as most elements' outer s, or in no orbital, as between the atoms. Most metals' empty p shells aren't projected on, so their neighbours' counts and shares take in part of that weight.", "These states are calculated without spin–orbit coupling, which would split Te 5p.", "The remaining notes are on the crystal's structure and ground state.", "In our tests on ten oxides and oxychlorides of divalent Cu, the gap in r²SCAN with a U missed measured ones by 0.4 eV on average, and was from 1.0 too narrow to 0.4 too wide.", "r²SCAN+U can choose the wrong magnetic order, or give one to a crystal that really has none.", "Where Cu is beyond divalent, the gap and the moments can be false: r²SCAN with a U gave both to LaCuO₃, whose films are paramagnetic metals (Wang et al., arXiv:2504.07369, 2025)."], "caution": "The crystal's structure or ground state is in some doubt; see the notes after the results.", "values": {"filled_shells": {"Cu 3d": {"electrons_per_atom": 8.9, "centre_eV": -5.16, "lower_mark_eV": -7.1, "upper_mark_eV": -2.7}, "Co 3d": {"electrons_per_atom": 7.0, "centre_eV": -2.73, "lower_mark_eV": -5.3, "upper_mark_eV": -0.7}, "Te 5s": {"electrons_per_atom": 0.7, "centre_eV": -10.12, "lower_mark_eV": -10.5, "upper_mark_eV": -6.7}, "Te 5p": {"electrons_per_atom": 1.2, "centre_eV": -5.93, "lower_mark_eV": -7.5, "upper_mark_eV": -2.9}, "O 2p": {"electrons_per_atom": 5.0, "centre_eV": -3.14, "lower_mark_eV": -6.7, "upper_mark_eV": -0.7}}, "shares_within_0.3_eV_of_the_valence_band_top_percent": {"O 2p": 79, "Co 3d": 18, "Cu 3d": 1, "the rest": 1}, "shares_within_0.3_eV_of_the_conduction_band_bottom_percent": {"Cu 3d": 44, "O 2p": 38, "Co 3d": 10, "Te 5s": 1, "Te 5p": 1, "the rest": 6}, "shares_of_the_highest_filled_state_percent": {"O 2p": 98, "Co 3d": 1}, "shares_of_the_lowest_empty_state_percent": {"Cu 3d": 41, "O 2p": 33, "Co 3d": 16, "Te 5s": 2, "Te 5p": 1, "the rest": 7}}, "structure": {"cell": {"a": 4.483, "b": 4.499, "c": 9.971, "beta": 116.65}, "sites": [["Cu", "2a", 0, 0.2505, 0], ["Co", "2a", 0.3321, 0.2498, 0.3322], ["Te", "2a", 0.6651, 0.2497, 0.6665], ["O", "2a", 0.0247, 0.0516, 0.8297], ["O", "2a", 0.3017, 0.4363, 0.498], ["O", "2a", 0.3648, 0.0586, 0.169], ["O", "2a", 0.6257, 0.4419, 0.83], ["O", "2a", 0.6877, 0.0587, 0.4983], ["O", "2a", 0.9697, 0.4421, 0.1691]], "relaxed_in": "r²SCAN+U (U = 3 eV on Cu and 2.3 eV on Co)", "starting_structure": "a calculated one from the Alexandria database"}, "ground_state": {"method": "r²SCAN+U", "program": "our DFT code", "energy_above_hull_meV_per_atom": 52, "magnetic_order": "antiferromagnetic"}, "notes_on_the_results": {"notes": ["The remaining notes are on the crystal's structure and ground state.", "The crystal's structure is within 0.1 Å of space group P4_2nm.", "The crystal's relaxation began in space group P4_2nm with 18 atoms in the primitive cell, and didn't keep that symmetry.", "Against the structure on which the magnetic orders were first compared, the lowest one's relaxation strains the crystal by up to 1.1% and shifts atoms by up to 0.11 Å."]}, "run_times": {"this_property": ["Our DFT code, r²SCAN+U single point with density of states (36 atoms, 112 k-points, 637-point k-mesh for the density of states, spin-polarised): 7.7 min on 16 vCPUs (AMD EPYC)."]}}